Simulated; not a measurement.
{"formula": "Sc2Fe5AlB2", "space_group": "P4/mbm", "property": "electric field gradients and quadrupole couplings", "method": {"name": "r²SCAN", "program": "dft", "known_error": "In our tests on 74 crystals, none a known magnet or with a U, 83 quadrupole couplings lay typically 10% from the measured ones, but small ones can be far off, and in four salts with nearly degenerate d orbitals Fe's Mössbauer splittings were mostly 1.6 to 3 times too large."}, "notes": ["The gradients are for atoms at rest. Vzz is the tensor's principal value of largest size. A coupling is the size of eQVzz/h, for the isotope's tabulated quadrupole moment Q (Stone, IAEA, INDC(NDS)-0833, 2021). A site's number counts its element's sites in the structure's order.", "The gradients are those of the magnetic state, whose order, uneven filling of the orbitals or slight distortion can give a site a gradient or an asymmetry that the structure's symmetry forbids. Where it makes a site's atoms differ, the largest is given. An NQR line leaves out the hyperfine field of that order, which would split it.", "The remaining notes are on the crystal's structure and ground state.", "r²SCAN puts the magnetic metals Cr, Fe and Co too low in energy beside many of their compounds, so one that has been made can seem unstable, most of all where that element is among its competing phases.", "r²SCAN can give a metal moments that are too large, or that the real one lacks, and can choose the wrong order."], "caution": "Some of these results are doubtful; see the notes after them.", "values": {"sites": {"Sc": {"Vzz_1e21_V_per_m2": 1.09, "asymmetry": 0.92, "isotope": "45Sc", "quadrupole_coupling_size_MHz": 5.81, "highest_NQR_line_MHz": 1.13}, "Fe1": {"Vzz_1e21_V_per_m2": -5.19, "asymmetry": 0.76}, "Fe2": {"Vzz_1e21_V_per_m2": 1.34, "asymmetry": 0.97}, "Al": {"Vzz_1e21_V_per_m2": 0.94, "asymmetry": 0.0, "Vzz_axis": "along c", "isotope": "27Al", "quadrupole_coupling_size_MHz": 3.34, "highest_NQR_line_MHz": 1.0}, "B": {"Vzz_1e21_V_per_m2": -0.45, "asymmetry": 0.59, "isotope": "11B", "quadrupole_coupling_size_MHz": 0.442, "highest_NQR_line_MHz": 0.233}}}, "structure": {"cell": {"a": 8.687, "c": 3.163}, "sites": [["Sc", "4g", 0.1787, 0.6787, 0], ["Fe", "2c", 0, 0.5, 0.5], ["Fe", "8j", 0.0663, 0.2262, 0.5], ["Al", "2a", 0, 0, 0], ["B", "4g", 0.381, 0.881, 0]], "relaxed_in": "r²SCAN", "starting_structure": "a calculated one from the Alexandria database"}, "ground_state": {"method": "r²SCAN", "program": "dft", "energy_above_hull_meV_per_atom": 159, "magnetic_order": "ferromagnetic"}, "notes_on_the_results": {"notes": ["By Löwdin's projections, Al's p orbital along the axis of Vzz holds 0.83 electrons, and the two across it 0.95 each on average. These counts move charge from anions to cations, so they compare only between sites with like neighbours, and to about 0.03 electron. In our tests an imbalance of under 0.2 electron followed the gradient poorly.", "At Sc, Fe1, Fe2 and B, a coarser mesh of k-points may change the gradient by up to a quarter, or by 0.04 × 10²¹ V/m² where it is small.", "Where the asymmetry is near 1, Vzz's sign and axis say little."]}, "run_times": {"this_property": ["r²SCAN single point with electric field gradients, 2 runs (20 atoms, spin-polarised): 61 s (352 k-points) and 77 s (792 k-points) on 16 vCPUs (Intel Xeon).", "r²SCAN single point (20 atoms, 400 k-points, spin-polarised): 1.9 min on 16 vCPUs (Intel Xeon).", "Together these used 68 vCPU-minutes."]}}